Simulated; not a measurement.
{"material": "amorphous SiO₂/largely crystalline HfO₂ with an oxide layer of 75% Al and 25% Ba", "family": "dipole layers between amorphous silica and largely crystalline hafnia", "design": {"dopant": "Ba", "codopant": "Al", "share": 75}, "added_cations_1e14_per_cm2": {"Al": 5.44, "Ba": 1.81}, "method": "Learned potentials made this structure. NEP89 quenched the two films, and PET-MAD relaxed them, and then, with every mass set to 25 u, melted the middle of the stack at 5000 K, held it at 3200 K for 4.5 ps, cooled it to 1400 K in 9 ps and then to 100 K, and relaxed it. r²SCAN at 500 eV (PAW, Γ point, dipole correction) then relaxed it for up to 12 steps, towards 0.12 eV/Å. Atoms tagged 0 stayed where the potentials put them, and those tagged 2 moved as one body. The undoped stacks' and crystalline oxides' values were calculated beforehand in the DFT code, with the same PAW files. A threshold shift is the vacuum step of a blank, which is the same stack with a layer of HfO₂, less this stack's.", "check_against_measurements": "This method missed its check: for six elements, differences between mean shifts were 0.32 V off, where 0.25 was allowed and predicting no change gives 0.44. That supports a large change's direction, and not its size. The other quantities are unchecked. Measured with Al alone, in other stacks: +40 mV for each 10¹⁴/cm² (Suarez-Segovia et al., IEEE Electron Device Letters), and +0.12 V for 0.56 nm of its oxide (Zheng et al., IEEE Transactions on Electron Devices, 2022). No measured shift was compared for Ba.", "limits": "There is no silicon channel, gate metal or fixed charge, and the layer was put at the interface by hand. The potentials have no explicit long-range electrostatics. PET-MAD's energies favour large dipoles more than r²SCAN's do, so it probably exaggerates differences between layers. The slab's free faces can set its gap. The melt's height is fixed by an assumed volume for each oxide, which the added thickness mostly repeats.", "note": "This is one small glass. Its step scatters from glass to glass by 0.6 to 1.2 V, depending on the layer, so only the mean of many is a prediction. A state's shares are as the DFT code divides it among the atoms, and another division would give other shares.", "zero_of_the_shifts": "The blank only adds HfO₂ to HfO₂, which should shift nothing, yet its vacuum step lies 0.26 ± 0.05 V from that of the stack with no layer, for an unknown cause. So the zero of these shifts is unsure by about that much, and those from the blank were mostly more negative than the measured ones.", "threshold_shift_of_all_cells_V": {"mean": -0.43, "standard_error": 0.08, "cells": 127, "mean_from_the_stack_with_no_layer": -0.165}, "r2SCAN": {"vacuum_step_hafnia_less_silica_eV": -1.377, "slab_gap_eV": 3.516, "highest_filled_state_shares": {"O": 0.95, "Si": 0.02, "Hf": 0.03, "Al": 0.0, "Ba": 0.0}, "lowest_empty_state_shares": {"O": 0.49, "Si": 0.01, "Hf": 0.41, "Al": 0.01, "Ba": 0.09}, "threshold_shift_V": 0.409, "largest_force_left_eV_per_angstrom": 0.238, "dopants": {"Al": {"effective_coordination_number": 4.14, "oxygen_bond_angstrom": 1.791, "share_of_its_oxygens_on_Si": 0.31, "share_of_its_oxygens_on_Hf": 0.44}, "Ba": {"effective_coordination_number": 5.89, "oxygen_bond_angstrom": 2.83, "share_of_its_oxygens_on_Si": 0.25, "share_of_its_oxygens_on_Hf": 0.67}}, "Si_O_Si_bridges": 44, "oxygens_on_one_Si": 8, "O_O_bonds": 0}, "structure_from_the_learned_potentials": {"cell_angstrom": [10.5, 10.5, 29.0], "elements": "O O O Si O O Si O O Si Si Si O O Si Si O Si O Si O Si Si Si O O Si O Si O O O Si Si O O Si O O Si O O Si O O O O O O O O O O Si O Si Si O O Si O O O O O O O O Si O O O O Hf Hf O O O O O O O O Hf Hf O O Hf O O O Hf O O O O Hf Hf O O O O Hf O Hf O O O Hf O Hf Hf O O O O O Hf Hf Hf O O O Hf Hf O O Hf O Hf O O O Hf O Hf O O O O Hf O Hf O O O O O Al O Ba O O Ba O Al Al Al O Al O Al O", "tags": "0110111100111100010000100000110111010111101111010000110011100111100010102121122122212112121111111122221112222122121112211221221112222211211222111111111111111111111", "positions_angstrom": [[9.99, 1.163, 5.594], [6.714, 8.983, 10.846], [4.827, 1.504, 13.636], [6.334, 0.602, 7.384], [10.266, 8.41, 9.573], [8.132, 5.047, 12.471], [7.888, 3.54, 11.968], [10.235, 1.537, 10.322], [8.33, 4.993, 8.086], [7.31, 4.896, 9.35], [0.642, 2.636, 9.438], [3.925, 8.595, 9.866], [8.819, 10.136, 11.703], [8.938, 2.338, 12.396], [10.016, 8.405, 7.974], [2.273, 7.023, 7.204], [2.165, 5.665, 6.306], [7.169, 6.216, 11.882], [5.89, 4.426, 8.67], [10.462, 2.546, 6.383], [2.137, 4.033, 8.375], [7.879, 7.685, 6.16], [3.976, 6.066, 11.876], [8.198, 4.75, 6.47], [9.816, 9.944, 7.474], [5.176, 10.099, 6.832], [4.969, 8.501, 7.054], [7.59, 0.715, 6.365], [5.497, 1.972, 12.248], [7.217, 6.215, 10.25], [8.616, 7.689, 7.598], [4.45, 2.618, 11.204], [2.437, 5.186, 14.494], [9.678, 1.003, 11.7], [2.608, 6.528, 8.729], [7.763, 3.652, 10.347], [9.007, 10.452, 6.148], [2.427, 6.094, 15.889], [3.104, 4.801, 10.886], [6.145, 10.328, 10.17], [2.169, 2.734, 12.552], [3.49, 7.952, 6.609], [7.634, 9.101, 12.159], [0.938, 8.808, 11.988], [6.387, 1.004, 11.271], [2.386, 0.477, 18.129], [8.546, 9.016, 5.397], [0.904, 4.855, 14.167], [6.987, 0.029, 8.749], [0.841, 7.789, 7.253], [8.214, 6.169, 5.627], [1.482, 3.083, 6.022], [4.007, 7.442, 11.036], [2.898, 3.007, 11.18], [6.249, 7.796, 6.316], [5.566, 3.624, 7.271], [1.797, 5.297, 9.655], [7.91, 7.528, 12.457], [2.154, 2.22, 9.984], [2.477, 4.132, 6.79], [10.492, 2.224, 7.966], [6.539, 3.104, 12.725], [4.532, 10.091, 10.177], [2.334, 8.866, 9.74], [5.573, 5.866, 12.235], [5.664, 2.043, 7.584], [4.088, 3.887, 6.643], [4.992, 8.235, 8.642], [1.067, 8.139, 10.534], [6.736, 4.058, 6.223], [0.508, 4.196, 10.016], [9.41, 3.754, 6.04], [3.792, 0.493, 21.589], [9.138, 0.595, 19.338], [2.38, 5.75, 22.074], [10.35, 5.608, 19.226], [2.676, 9.176, 19.981], [9.0, 2.251, 23.554], [9.002, 9.247, 23.555], [2.621, 5.876, 19.742], [1.264, 0.5, 21.789], [6.516, 4.001, 21.789], [0.942, 9.251, 23.601], [6.758, 5.834, 18.396], [10.296, 0.499, 23.181], [5.117, 5.46, 19.42], [0.656, 1.72, 15.378], [2.38, 9.249, 22.075], [8.052, 2.248, 20.026], [9.001, 5.751, 23.556], [8.983, 3.417, 14.827], [9.132, 3.86, 19.349], [5.091, 9.559, 19.165], [7.697, 0.491, 18.014], [3.149, 1.891, 16.237], [0.402, 4.238, 16.843], [3.988, 7.502, 19.368], [2.917, 1.887, 14.259], [9.044, 7.494, 21.597], [3.75, 9.247, 23.547], [9.044, 0.495, 21.598], [0.942, 2.25, 23.602], [1.345, 9.264, 18.376], [8.601, 9.012, 16.034], [1.516, 5.728, 17.76], [6.516, 0.502, 21.789], [3.791, 3.997, 21.591], [1.263, 4.0, 21.786], [5.044, 7.5, 23.176], [5.501, 7.417, 17.873], [7.632, 9.251, 22.082], [2.378, 2.251, 22.074], [2.572, 3.962, 17.945], [6.19, 2.25, 23.602], [7.895, 5.855, 19.996], [0.136, 7.621, 17.667], [4.906, 2.281, 18.867], [5.043, 0.499, 23.175], [10.296, 3.999, 23.18], [1.417, 2.276, 17.185], [7.668, 4.147, 17.93], [1.265, 7.499, 21.788], [6.517, 7.501, 21.791], [3.796, 3.864, 19.494], [5.044, 3.999, 23.175], [6.19, 5.749, 23.603], [6.903, 9.602, 13.496], [3.841, 0.665, 19.487], [6.051, 9.906, 16.19], [7.63, 2.251, 22.081], [3.749, 2.248, 23.545], [3.751, 5.751, 23.546], [0.944, 5.748, 23.601], [10.296, 7.499, 23.18], [2.69, 7.748, 17.865], [9.39, 7.463, 19.548], [3.793, 7.495, 21.59], [10.332, 2.33, 18.831], [7.882, 9.132, 19.872], [9.041, 3.998, 21.598], [7.631, 5.75, 22.083], [6.19, 9.252, 23.602], [6.721, 9.224, 18.052], [3.404, 3.92, 14.603], [10.431, 0.092, 17.53], [2.616, 2.266, 20.06], [9.146, 6.113, 15.617], [8.659, 0.728, 15.011], [9.713, 1.99, 14.258], [1.185, 6.513, 10.649], [3.705, 8.479, 15.215], [10.419, 9.247, 19.76], [0.134, 0.812, 13.017], [6.133, 2.266, 16.379], [8.069, 7.413, 17.93], [9.271, 7.493, 16.509], [10.039, 4.693, 15.268], [9.97, 10.285, 15.858], [2.672, 10.391, 13.842], [1.092, 9.804, 13.401], [3.161, 6.19, 13.284], [7.421, 9.926, 15.084], [0.544, 9.244, 14.979]]}, "structure_after_r2SCAN": {"cell_angstrom": [10.5, 10.5, 29.0], "elements": "O O O Si O O Si O O Si Si Si O O Si Si O Si O Si O Si Si Si O O Si O Si O O O Si Si O O Si O O Si O O Si O O O O O O O O O O Si O Si Si O O Si O O O O O O O O Si O O O O Hf Hf O O O O O O O O Hf Hf O O Hf O O O Hf O O O O Hf Hf O O O O Hf O Hf O O O Hf O Hf Hf O O O O O Hf Hf Hf O O O Hf Hf O O Hf O Hf O O O Hf O Hf O O O O Hf O Hf O O O O O Al O Ba O O Ba O Al Al Al O Al O Al O", "tags": "0110111100111100010000100000110111010111101111010000110011100111100010102121122122212112121111111122221112222122121112211221221112222211211222111111111111111111111", "positions_angstrom": [[9.99, 1.163, 5.594], [6.828, 8.98, 10.813], [4.95, 1.341, 13.421], [6.334, 0.602, 7.384], [10.295, 8.402, 9.575], [8.23, 5.061, 12.441], [8.01, 3.555, 11.937], [10.404, 1.503, 10.305], [8.33, 4.993, 8.086], [7.31, 4.896, 9.35], [0.757, 2.63, 9.398], [3.958, 8.604, 9.873], [8.936, 10.172, 11.707], [9.152, 2.426, 12.344], [10.016, 8.405, 7.974], [2.273, 7.023, 7.204], [2.165, 5.665, 6.306], [7.269, 6.228, 11.85], [5.89, 4.426, 8.67], [10.462, 2.546, 6.383], [2.137, 4.033, 8.375], [7.879, 7.685, 6.16], [4.088, 6.05, 11.806], [8.198, 4.75, 6.47], [9.816, 9.944, 7.474], [5.176, 10.099, 6.832], [4.969, 8.501, 7.054], [7.59, 0.715, 6.365], [5.646, 1.981, 12.136], [7.27, 6.23, 10.223], [8.616, 7.689, 7.598], [4.613, 2.701, 11.125], [2.755, 5.154, 14.378], [9.838, 1.014, 11.691], [2.608, 6.528, 8.729], [7.791, 3.655, 10.333], [9.007, 10.452, 6.148], [2.826, 6.091, 15.737], [3.19, 4.801, 10.822], [6.202, 10.308, 10.163], [2.283, 2.671, 12.422], [3.49, 7.952, 6.609], [7.765, 9.104, 12.109], [0.986, 8.787, 12.008], [6.532, 1.026, 11.173], [2.818, 0.697, 17.925], [8.546, 9.016, 5.397], [1.225, 4.665, 14.25], [6.987, 0.029, 8.749], [0.841, 7.789, 7.253], [8.214, 6.169, 5.627], [1.482, 3.083, 6.022], [4.113, 7.428, 10.988], [3.037, 3.007, 11.075], [6.249, 7.796, 6.316], [5.566, 3.624, 7.271], [1.83, 5.299, 9.67], [8.035, 7.532, 12.415], [2.301, 2.2, 9.882], [2.477, 4.132, 6.79], [10.492, 2.224, 7.966], [6.709, 3.038, 12.736], [4.593, 10.074, 10.242], [2.368, 8.864, 9.77], [5.681, 5.86, 12.208], [5.664, 2.043, 7.584], [4.088, 3.887, 6.643], [4.992, 8.235, 8.642], [1.092, 8.125, 10.545], [6.736, 4.058, 6.223], [0.592, 4.156, 10.062], [9.41, 3.754, 6.04], [4.389, 0.715, 21.307], [9.613, 0.793, 19.144], [2.976, 5.972, 21.792], [10.946, 5.868, 19.121], [3.255, 9.388, 19.7], [9.597, 2.473, 23.271], [9.599, 9.469, 23.273], [3.195, 6.086, 19.474], [1.861, 0.722, 21.506], [7.112, 4.223, 21.507], [1.539, 9.473, 23.318], [7.354, 6.078, 18.069], [10.893, 0.721, 22.899], [5.669, 5.667, 19.04], [0.677, 1.742, 15.402], [2.977, 9.472, 21.792], [8.596, 2.519, 19.729], [9.598, 5.973, 23.274], [9.192, 3.612, 14.819], [9.747, 4.096, 19.01], [5.631, 9.734, 18.924], [8.192, 0.766, 17.755], [3.336, 2.102, 15.991], [0.591, 4.402, 16.94], [4.582, 7.748, 19.064], [3.153, 1.88, 14.082], [9.64, 7.716, 21.314], [4.347, 9.469, 23.265], [9.641, 0.717, 21.316], [1.538, 2.473, 23.32], [1.846, 9.451, 18.18], [8.725, 9.28, 15.981], [2.008, 5.952, 17.657], [7.113, 0.724, 21.506], [4.387, 4.219, 21.309], [1.859, 4.222, 21.504], [5.64, 7.722, 22.894], [6.045, 7.656, 17.532], [8.229, 9.473, 21.799], [2.975, 2.473, 21.791], [2.961, 4.132, 17.755], [6.786, 2.472, 23.32], [8.441, 6.04, 19.705], [0.669, 7.83, 17.409], [5.409, 2.489, 18.519], [5.64, 0.721, 22.892], [10.893, 4.221, 22.898], [1.758, 2.468, 17.098], [8.26, 4.395, 17.611], [1.862, 7.721, 21.506], [7.114, 7.723, 21.508], [4.344, 4.076, 19.198], [5.64, 4.221, 22.893], [6.787, 5.971, 23.321], [7.001, 9.587, 13.437], [4.378, 0.861, 19.188], [6.29, 10.234, 16.072], [8.227, 2.473, 21.798], [4.345, 2.47, 23.262], [4.347, 5.973, 23.263], [1.54, 5.971, 23.318], [10.892, 7.721, 22.898], [3.224, 7.938, 17.602], [9.931, 7.672, 19.266], [4.389, 7.717, 21.307], [10.918, 2.447, 18.759], [8.442, 9.416, 19.602], [9.638, 4.22, 21.316], [8.228, 5.972, 21.8], [6.787, 9.474, 23.32], [7.297, 9.438, 17.766], [3.793, 3.944, 14.23], [10.791, 0.175, 17.432], [3.206, 2.472, 19.79], [9.659, 6.416, 15.418], [8.775, 0.956, 14.824], [9.909, 2.203, 14.157], [1.216, 6.502, 10.666], [4.298, 8.568, 15.071], [11.019, 9.38, 19.616], [0.29, 0.828, 13.006], [6.87, 2.583, 16.194], [8.627, 7.65, 17.706], [9.956, 7.956, 16.025], [10.315, 4.845, 15.302], [10.143, 10.666, 15.804], [2.726, 10.339, 13.959], [1.174, 9.768, 13.423], [3.246, 6.241, 13.167], [7.595, 10.141, 14.929], [0.417, 9.242, 14.962]]}, "run_times": ["melt and quench of 2 cells with the learned potential PET-MAD, 64 runs (163 atoms): 2,420 to 5,878 s each on 4 vCPUs (AMD EPYC, Intel Xeon).", "r²SCAN relaxation, 127 runs (163 atoms): 106 to 1,000 s each on 16 vCPUs (AMD EPYC, Intel Xeon).", "HSE06 single point, 4 runs (163 atoms): 404 to 1,352 s each on 16 vCPUs (AMD EPYC, Intel Xeon)."]}